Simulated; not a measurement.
{"subject": "A step of wet etching: the Si–H bond of Si(GeH₃)₃–H, attacked in water by HF with H₃O⁺, with 3 further water molecules", "context": "The cluster is a free molecule that stands for one site of SiGe, with no lattice to hold it. The etchant is met in acidified HF. Clusters and etchants are crossed systematically, so this needn't be a workable etch, and one step's rate isn't a film's etch rate.", "cluster_smiles": "[GeH3][Si:1]([GeH3])([GeH3])[H:2]", "etchant_smiles": "[FH:3].[OH3+]", "numbered_atoms": "1 is the centre, 2 leaves it, and 3 or an atom like it attacks. Protons on N, O, S and halogens are free to move, so the names are of the starting forms.", "total_charge": 1, "method": {"search": "A learned potential (OrbMol-v2), with a correction for the solvent that we fitted to DFT, searched at random for the complexes, intermediates and saddles, with protons passing directly or by way of the other molecules. It kept only paths on which the named etchant breaks the named bond, though a water may bind the centre too, and which leave the cluster's other bonds whole. So an attack by another of the molecules, on another bond or on a capping group may be faster. Most of that search ran on a quicker network that we taught to copy the potential, which then refined the lowest. All structures are closed shells, so no path by way of radicals, or of the solid's own electrons and holes, was searched.", "structures_and_vibrations": "B3LYP-D4 in PySCF, in a C-PCM continuum of water with SMD's radii (but at least 2 Å for metals), then converged the lowest candidates, followed each saddle downhill to both its ends by relaxations in short steps, and gave the vibrations, by differences of its forces. Its basis is def2-SVP on H to F, and def2-TZVP on heavier atoms without the main groups' f functions, with diffuse functions on N, chalcogens and halogens. Every structure, vibration and energy here is from DFT or beyond. ", "energies": "Final energies are single points by PySCF, in the def2-TZVPD basis with density fitting, in SMD's continuum of water at 25 °C, with SMD18's radii for Br and I and at least 2 Å for each metal. Elements past Kr have def2's scalar-relativistic core potentials, and there is no other relativity, no spin–orbit coupling and no counterpoise correction. The second continuum is C-PCM, with 1.2 times the van der Waals radii (1.32 Å for H, and at least 2.4 Å for metals) and no surface tensions. The values in a vacuum are on the same structures. There most ions with two or more negative charges don't bind their last electrons, which only the basis holds in. CCSD(T) is a composite estimate of its basis limit in a vacuum, with ωB97M-V's solvation energy added: Hartree–Fock in quadruple zeta, MP2's correlation extrapolated from triple and quadruple zeta (both by PySCF), and Psi4's DLPNO-CCSD(T) less its local MP2 in triple zeta, with its normal cut-offs, but for a tight one on pairs and looser ones on triples. The bases are jun-cc-pV(n+d)Z for H, B to F and Al to Cl, cc-pwCVnZ for the d block, and aug-cc-pwCVnZ less its highest diffuse shell for the heavier p block, with core potentials from Cu on. The d block's outer cores and the heavier p block's d shells are correlated, and other cores are frozen. On 14 small reactions of ours, the local approximation was 0.014 eV (0.6% of their mean size) from canonical CCSD(T) on average, and at most 0.04 eV (3%), and bound every complex a little too weakly.", "charges_and_bond_orders": "Charges, Wiberg's bond orders (both in intrinsic atomic orbitals) and frontier levels are ωB97M-V's in SMD. Atoms are numbered by their lines in that point's own structure, and angles are in degrees.", "free_energies": "A free energy adds to each method's energy the zero-point and thermal terms of a rigid rotor and harmonic oscillator, with Grimme's free-rotor entropy for soft modes, at 1 mol/L. Each state is the lowest arrangement that was found for it, with no symmetry number or entropy of conformers, so values are for one bond. Changes of conformer and of hydrogen bonds, the moves of protons away from an intermediate's centre or within the reactants' and products' complexes, and a metal's uptake of water are all taken to be fast.", "barriers_and_rates": "The barrier is the largest rise in free energy along the path, from the separate reactants, their complex, or any intermediate that is reached before that rise's top. B3LYP-D4, with estimated thermal terms, judges which minima off the path are so reached. But where such a minimum seemed deep enough to raise the barrier, and its way in lay within about 30 kJ/mol of that top, ωB97M-V at 25 °C settles it for all methods. Every method's barrier is along the path that is lowest by ωB97M-V, which needn't be its own lowest. Rates are Eyring's, with no tunnelling or recrossing. The continuum is that of pure water at 25 °C at every temperature, which is a rough stand-in for a hot or concentrated bath, and its own entropy is counted in the energy. Bringing molecules together costs a gas's entropy here, so a barrier from the separate reactants probably grows too fast with temperature, by roughly 15 kJ/mol in 100 K, and these rates give no reliable activation energy."}, "known_errors": "These calculations missed their check against measurements, in every method. On 31 measured rates of molecules in water, ωB97M-V's barriers are 13 kJ/mol (17%) off on average, which is over a hundredfold in rate. It orders 49 of 53 clearly different pairs of molecules' rates rightly, but its differences are about as far off as the measured ones are large. Against 19 etch rates of Si, Ge and their compounds, each taken as one site's barrier, it's 27 kJ/mol (30%) off, and orders only 16 of 21 clear pairs rightly, so it doesn't predict selectivities. Its 22 activation energies are 30 kJ/mol (51%) too low on average. No molecule tested an oxidation, fluoride's attack on Si, or any bond of Si or Ge but Si–O, and nothing tested HfO₂, ZrO₂, a low-k film or any III–V compound but AlN. For Si–Si and Si–H bonds, ωB97M-V's barriers are 4 kJ/mol (5%) off on average against five etch rates of silicon, in baths with no oxidant. In our own tests, three new searches in place of the one, with an earlier and less thorough way of following them up, moved 102 barriers by 4 kJ/mol (6%) on average, 13 of them by over 10, and by at most 26. Converging and vibrating the structures again in a triple-zeta basis on every atom moved 21 smaller cases' barriers by 1.2 kJ/mol (1.4%) on average, and by at most 4. The forces leave out the grid's response. Adding it, on a finer grid, moved 34 structures' free energies by 0.3 kJ/mol on average (0.4% of a typical barrier), and by at most 3.", "separate_reactants": {"about": "The zero of every level is the cluster alone at 1 mol/L, and the etchant together with its waters at 1 mol/L, each in the continuum. That leaves out the coming together of HF and H₃O⁺ from a dilute bath, whose free energy is +21 kJ/mol by ωB97M-V at 1 mol/L, from three waters round each.", "cluster": {"centre": "Si2", "centre's_charge": 0.14, "centre's_neighbours": [{"atoms": "Si2–H8", "group": "H, which leaves", "length_ang": 1.49, "bond_order": 0.96, "charge": -0.1}, {"atoms": "Si2–Ge1", "group": "GeH₃", "length_ang": 2.39, "bond_order": 0.99, "charge": 0.24, "angle_from_the_leaving_atom": 109}, {"atoms": "Si2–Ge3", "group": "GeH₃", "length_ang": 2.391, "bond_order": 0.99, "charge": 0.24, "angle_from_the_leaving_atom": 109}, {"atoms": "Si2–Ge4", "group": "GeH₃", "length_ang": 2.39, "bond_order": 0.99, "charge": 0.24, "angle_from_the_leaving_atom": 109}], "highest_filled_eV": -9.488, "lowest_empty_eV": 1.269}, "etchant_with_its_waters": {"molecules": "HF + H₃O⁺ + 3 H₂O", "highest_filled_eV": -12.274, "imaginary_modes_counted_as_real_per_cm": ["30i"]}}, "mechanism": "direct: no adduct of the new group was found to lie on the path", "lowest_path_found": [{"point": "the reactants' complex", "molecules": "Ge₃SiH₁₀ + HF + H₃O⁺ + 3 H₂O", "free_energy_at_25_C_kJ_per_mol": {"ωB97M-V": 30.6, "PBE0-D3(BJ)": 27.0, "r²SCAN-D4": 31.3, "LC-ωPBE-D3(BJ)": 28.1, "ωB97M-V in C-PCM": 49.5}, "energy_without_thermal_terms_by_ωB97M-V_kJ_per_mol": -25.5, "centre": "Si2", "centre's_charge": 0.13, "centre's_neighbours": [{"atoms": "Si2–H5", "group": "H, which leaves", "length_ang": 1.485, "bond_order": 0.96, "charge": -0.11}, {"atoms": "Si2–Ge1", "group": "GeH₃", "length_ang": 2.391, "bond_order": 0.99, "charge": 0.25, "angle_from_the_leaving_atom": 109}, {"atoms": "Si2–Ge3", "group": "GeH₃", "length_ang": 2.39, "bond_order": 0.99, "charge": 0.24, "angle_from_the_leaving_atom": 109}, {"atoms": "Si2–Ge4", "group": "GeH₃", "length_ang": 2.39, "bond_order": 0.99, "charge": 0.25, "angle_from_the_leaving_atom": 109}], "imaginary_modes_counted_as_real_per_cm": ["87i"]}, {"point": "saddle 1", "what": "Between the two ends of its descents, Si2–F6 forms, Si2–H5 breaks, H20 moves from F6 to O9, H27 moves from O9 to O8 and H29 moves from O10 to H5.", "unstable_mode_per_cm": "1031i", "that_mode_mostly_changes": ["H5–H29", "O10–H29"], "free_energy_at_25_C_kJ_per_mol": {"ωB97M-V": 108.8, "PBE0-D3(BJ)": 108.6, "r²SCAN-D4": 99.2, "LC-ωPBE-D3(BJ)": 111.8, "ωB97M-V in C-PCM": 128.2}, "energy_without_thermal_terms_by_ωB97M-V_kJ_per_mol": 52.8, "centre": "Si2", "centre's_charge": 0.45, "centre's_neighbours": [{"atoms": "Si2–H5", "group": "H, which leaves", "length_ang": 1.717, "bond_order": 0.43, "charge": -0.25}, {"atoms": "Si2–Ge1", "group": "GeH₃", "length_ang": 2.391, "bond_order": 0.96, "charge": 0.24, "angle_from_the_leaving_atom": 84}, {"atoms": "Si2–Ge3", "group": "GeH₃", "length_ang": 2.398, "bond_order": 0.96, "charge": 0.22, "angle_from_the_leaving_atom": 87}, {"atoms": "Si2–Ge4", "group": "GeH₃", "length_ang": 2.399, "bond_order": 0.96, "charge": 0.22, "angle_from_the_leaving_atom": 90}, {"atoms": "Si2–F6", "group": "F", "length_ang": 1.842, "bond_order": 0.34, "charge": -0.62, "hydrogen_bonds_accepted": 1, "angle_from_the_leaving_atom": 179}], "other_changing_bonds": [{"atoms": "H5–H29", "length_ang": 1.046, "bond_order": 0.33}, {"atoms": "O8–H27", "length_ang": 1.378, "bond_order": 0.28}, {"atoms": "O9–H27", "length_ang": 1.087, "bond_order": 0.55}, {"atoms": "O10–H29", "length_ang": 1.187, "bond_order": 0.46}]}, {"point": "the products' complex", "molecules": "Ge₃SiH₉F + H₃O⁺ + H₂ + 3 H₂O", "free_energy_at_25_C_kJ_per_mol": {"ωB97M-V": -33.7, "PBE0-D3(BJ)": -20.0, "r²SCAN-D4": -25.6, "LC-ωPBE-D3(BJ)": -26.5, "ωB97M-V in C-PCM": -20.3}, "energy_without_thermal_terms_by_ωB97M-V_kJ_per_mol": -68.7, "centre": "Si2", "centre's_charge": 0.64, "centre's_neighbours": [{"atoms": "Si2–H5", "group": "H₂, which leaves", "length_ang": 3.893, "bond_order": 0, "charge": -0.0}, {"atoms": "Si2–Ge1", "group": "GeH₃", "length_ang": 2.399, "bond_order": 0.96, "charge": 0.21}, {"atoms": "Si2–Ge3", "group": "GeH₃", "length_ang": 2.396, "bond_order": 0.96, "charge": 0.23}, {"atoms": "Si2–Ge4", "group": "GeH₃", "length_ang": 2.395, "bond_order": 0.97, "charge": 0.22}, {"atoms": "Si2–F6", "group": "F", "length_ang": 1.667, "bond_order": 0.57, "charge": -0.57, "hydrogen_bonds_accepted": 1}]}], "barrier": {"at_25_C_kJ_per_mol": {"ωB97M-V": 108.8, "PBE0-D3(BJ)": 108.6, "r²SCAN-D4": 99.2, "LC-ωPBE-D3(BJ)": 111.8, "ωB97M-V in C-PCM": 128.2}, "range_over_the_methods_kJ_per_mol": 29.0, "that_range_as_percent_of_ωB97M-V's_barrier": 27, "by_ωB97M-V_it_runs": "from the separate reactants to saddle 1", "its_parts_by_ωB97M-V_kJ_per_mol": {"energy_in_a_vacuum": 58.3, "the_continuum": -5.5, "zero_point_energy": -0.1, "thermal_enthalpy": 1.4, "minus_T_times_entropy": 54.7}, "the_same_rise_by_the_structures'_B3LYP-D4_kJ_per_mol": 123.5}, "rates": [{"celsius": 25, "barrier_by_ωB97M-V_kJ_per_mol": 108.8, "log10_of_the_rate_per_second_with_1_mol_per_L_of_etchant_with_its_parts_together": {"ωB97M-V": -6.3, "PBE0-D3(BJ)": -6.2, "r²SCAN-D4": -4.6, "LC-ωPBE-D3(BJ)": -6.8, "ωB97M-V in C-PCM": -9.7}}, {"celsius": 80, "barrier_by_ωB97M-V_kJ_per_mol": 119.1, "log10_of_the_rate_per_second_with_1_mol_per_L_of_etchant_with_its_parts_together": {"ωB97M-V": -4.8, "PBE0-D3(BJ)": -4.7, "r²SCAN-D4": -3.3, "LC-ωPBE-D3(BJ)": -5.2, "ωB97M-V in C-PCM": -7.6}}], "net_reaction": {"about": "That bond's reaction with the neutral reagent, between separate molecules in the continuum with no explicit water, each at 1 mol/L but for water, which is pure. Against eight measured equilibria, ωB97M-V's net reactions are 28 kJ/mol (109%) too favourable for the four in which HF replaces a borate's OH, and 6 (47%) off on average for the rest. Against the NBS tables (Wagman et al., J. Phys. Chem. Ref. Data 11, Suppl. 2, 1982), ωB97M-V in SMD hydrates a lone HF 14 kJ/mol (43%) too weakly, and a water 4 kJ/mol (16%) too strongly, which by itself makes the side with HF too high.", "smiles": "F + [GeH3][SiH]([GeH3])[GeH3] >> F[Si]([GeH3])([GeH3])[GeH3] + [H][H]", "free_energy_at_25_C_kJ_per_mol": {"ωB97M-V": -71.2, "PBE0-D3(BJ)": -61.1, "r²SCAN-D4": -76.3, "LC-ωPBE-D3(BJ)": -65.2, "CCSD(T)": -68.4, "ωB97M-V in C-PCM": -73.5}, "energy_without_thermal_terms_by_ωB97M-V_kJ_per_mol": -66.2}, "other_saddles_or_held_points": {"about": "These are the structures' own B3LYP-D4 energies, with no thermal terms, above the reactants' complex. None is on the paths above.", "list": [{"between": ["the products' complex", "an adduct"], "is_a_saddle": true, "energy_kJ_per_mol": 90.2, "changing_bonds_ang": ["Si–H 1.72", "H–H 1.09", "O–H 1.14"]}, {"between": ["the reactants' complex", "an adduct"], "is_a_saddle": true, "energy_kJ_per_mol": 100.4, "changing_bonds_ang": ["Si–F 1.79", "F–H 2.48"]}]}, "starts_in_the_search": 9326, "series": ["Si–H, with H or GeH₃ on the centre, in which what changes is the number of GeH₃ groups on the centre", "Si–H, with OH or GeH₃ on the centre, in which what changes is the number of GeH₃ groups on the centre", "Si–H, with F or GeH₃ on the centre, in which what changes is the number of GeH₃ groups on the centre", "Si–H, with SiH₃ or GeH₃ on the centre, in which what changes is the number of GeH₃ groups on the centre", "M–H with three M′H₃ groups, in which what changes is the elements M and M′", "Si(GeH₃)₃–H with each etchant"], "structures_ang": {"the separate cluster": ["Ge -1.909 -0.690 0.993", "Si -0.333 0.466 -0.381", "Ge 1.278 1.575 0.994", "Ge 0.770 -1.084 -1.828", "H -2.629 0.277 1.957", "H -1.181 -1.755 1.840", "H -2.979 -1.405 0.141", "H -1.051 1.481 -1.202", "H 0.602 2.580 1.951", "H 2.040 0.540 1.848", "H 2.310 2.343 0.141", "H 1.814 -0.373 -2.716", "H 1.503 -2.151 -0.988", "H -0.236 -1.806 -2.750"], "the reactants' complex": ["Ge -1.152 3.273 1.022", "Si -1.029 0.971 0.390", "Ge -1.492 -0.411 2.285", "Ge -2.566 0.517 -1.382", "H 0.347 0.680 -0.088", "F 3.354 0.463 -0.101", "O 2.291 -1.081 1.631", "O 2.271 0.345 -2.205", "O 0.917 -2.685 0.400", "O 0.595 -1.768 -2.127", "H -0.168 3.588 2.170", "H -0.811 4.194 -0.169", "H -2.576 3.618 1.504", "H -2.782 0.050 2.993", "H -1.678 -1.890 1.878", "H -0.332 -0.342 3.304", "H -2.377 1.504 -2.553", "H -2.363 -0.914 -1.931", "H -4.022 0.629 -0.884", "H 2.852 0.419 -1.050", "H 2.698 -0.438 0.969", "H 1.736 -0.563 2.243", "H 1.641 -1.793 1.080", "H 1.743 1.146 -2.358", "H 1.626 -0.414 -2.207", "H 0.036 -2.763 0.804", "H 0.764 -2.361 -0.529", "H 0.812 -2.439 -2.795", "H -0.335 -1.533 -2.295"], "saddle 1": ["Ge -0.576 -3.583 0.899", "Si -0.338 -1.304 0.218", "Ge 1.276 -0.874 -1.503", "Ge -1.476 0.340 1.544", "H 0.973 -1.302 1.326", "F -1.745 -1.331 -0.970", "O 1.097 2.532 0.618", "O -0.250 2.358 -1.815", "O -2.136 0.832 -2.242", "O 2.224 0.475 1.840", "H -0.831 -3.669 2.421", "H 0.722 -4.372 0.611", "H -1.739 -4.313 0.188", "H 0.634 -0.690 -2.896", "H 2.148 0.366 -1.219", "H 2.238 -2.083 -1.591", "H -0.645 0.850 2.740", "H -1.914 1.567 0.715", "H -2.770 -0.289 2.115", "H -2.019 -0.045 -1.751", "H 1.768 3.209 0.426", "H 0.494 2.954 1.254", "H 1.825 1.279 1.371", "H 0.178 2.340 -0.923", "H 0.459 2.162 -2.449", "H -2.951 1.248 -1.906", "H -1.298 1.486 -2.015", "H 3.096 0.320 1.434", "H 1.554 -0.464 1.558"], "the products' complex": ["Ge 1.342 -1.197 -0.895", "Si 0.968 -0.507 1.372", "Ge 3.030 -0.179 2.547", "Ge -0.515 -2.002 2.514", "H -2.653 0.542 2.340", "F 0.215 0.979 1.321", "O -1.486 1.377 -2.216", "O -2.518 -0.382 -0.643", "O 0.212 2.744 -0.865", "O -0.239 0.161 -4.119", "H 2.413 -2.306 -0.896", "H 0.056 -1.759 -1.532", "H 1.846 -0.018 -1.751", "H 2.769 0.364 3.966", "H 3.760 -1.532 2.654", "H 3.933 0.817 1.791", "H -0.925 -1.427 3.884", "H 0.220 -3.340 2.732", "H -1.782 -2.262 1.677", "H -1.947 -1.165 -0.571", "H -0.813 1.942 -1.685", "H -1.879 0.673 -1.585", "H -0.984 0.900 -2.968", "H -3.137 1.057 2.055", "H -2.605 -0.053 0.268", "H -0.105 3.635 -0.649", "H 0.286 2.280 -0.009", "H 0.663 -0.057 -3.832", "H -0.127 0.717 -4.907"]}, "run_times": ["search by a learned potential (OrbMol-v2) plus a model of solvation (29 atoms): 684 s on 32 vCPUs (AMD EPYC).", "convergence of saddles, with the descents to their ends, by B3LYP-D4 in C-PCM water, in PySCF, 3 runs (29 atoms): 703 to 1,205 s each on 16 vCPUs (AMD EPYC).", "relaxation of the lowest candidates by B3LYP-D4 in C-PCM water, in PySCF, 3 runs (29 atoms): 385 to 780 s each on 16 vCPUs (AMD EPYC, Intel Xeon).", "vibrations by B3LYP-D4 in C-PCM water, in PySCF, 3 runs (29 atoms): 641 to 1,061 s each on 32 vCPUs (AMD EPYC, Intel Xeon).", "def2-TZVPD single points in PySCF, in four functionals in SMD water, and in ωB97M-V also in C-PCM and a vacuum, 4 runs (29 atoms): 565 to 650 s each on 8 vCPUs (AMD EPYC, Intel Xeon).", "search by a learned potential (OrbMol-v2) plus a model of solvation, 3 runs (14 to 15 atoms): 29 to 392 s each on 16 vCPUs (AMD EPYC, Intel Xeon).", "relaxation of the lowest candidates by B3LYP-D4 in C-PCM water, in PySCF, 4 runs (2 to 15 atoms): 12 to 165 s each on 4 vCPUs (AMD EPYC, Intel Xeon).", "vibrations by B3LYP-D4 in C-PCM water, in PySCF, 2 runs (14 atoms): 179 to 183 s each on 16 vCPUs (AMD EPYC).", "vibrations by B3LYP-D4 in C-PCM water, in PySCF, 3 runs (2 to 15 atoms): 4 to 311 s each on 4 vCPUs (AMD EPYC).", "search by a learned potential (OrbMol-v2) plus a model of solvation, 2 runs (2 atoms): 11 to 13 s each on 4 vCPUs (AMD EPYC).", "relaxation of the lowest candidates by B3LYP-D4 in C-PCM water, in PySCF (14 atoms): 53 s on 8 vCPUs (AMD EPYC).", "def2-TZVPD single points in PySCF, in four functionals in SMD water, and in ωB97M-V also in C-PCM and a vacuum, 5 runs (2 to 15 atoms): 5 to 179 s each on 4 vCPUs (AMD EPYC)."]}